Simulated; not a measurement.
{"material": "amorphous Nb₆₉Ti₃₁ oxide", "nominal_atomic_percent": {"Nb": 20.63, "O": 70.1, "Ti": 9.27}, "how_its_cells_were_made": "The learned potential PET-MAD-S 1.6 cooled 6 melts of about 97 atoms (starting temperature 3300 to 3800 K) at 73 to 84 K/ps, with its pressure corrected to DFT's, to 45% of their starting temperature, and then to 300 K in a few ps. VASP, in r²SCAN+rVV10 without spin, then relaxed each glass's atoms and volume at 0 K. Springs kept the hot anions from pairing. So fast a quench leaves more disorder than a real glass has, and the composition may really crystallise or unmix.", "cell": "Number 6 of 6. One cell's values scatter about the glass's.", "atoms_in_the_cell": {"Nb": 20, "O": 68, "Ti": 9}, "structure": {"method": "A learned potential's quench, last relaxed in r²SCAN+rVV10 by our DFT code.", "cubic_cell_side_angstrom": 11.027, "positions_angstrom": {"Nb": [[6.11, 2.29, 3.04], [2.33, 7.98, 3.43], [2.78, 0.33, 4.67], [0.28, 8.61, 10.34], [4.5, 5.29, 3.99], [2.68, 7.36, 7.75], [10.81, 5.5, 9.43], [7.54, 9.72, 7.54], [6.52, 7.65, 2.03], [0.84, 10.51, 7.25], [10.59, 9.13, 4.6], [7.86, 4.46, 1.92], [5.9, 7.54, 9.93], [3.24, 2.8, 6.74], [10.77, 6.11, 5.77], [6.14, 0.9, 5.96], [7.27, 4.09, 9.37], [0.36, 10.98, 1.78], [3.72, 3.86, 10.0], [1.21, 1.96, 9.87]], "O": [[1.22, 0.88, 0.42], [8.7, 5.38, 5.75], [6.82, 4.2, 7.42], [0.7, 9.36, 2.87], [4.86, 7.89, 0.61], [6.08, 4.26, 3.03], [7.25, 4.76, 0.22], [8.61, 3.33, 4.05], [10.72, 1.07, 6.99], [9.66, 4.14, 1.79], [0.96, 4.12, 9.82], [2.8, 2.88, 0.39], [0.05, 4.55, 4.95], [10.46, 6.05, 7.67], [4.48, 1.81, 2.42], [3.42, 4.23, 2.93], [10.44, 2.05, 9.41], [7.33, 2.48, 1.7], [2.28, 9.07, 7.25], [9.51, 3.31, 6.95], [2.42, 7.21, 1.77], [1.15, 10.27, 5.19], [6.83, 0.68, 3.89], [4.39, 6.93, 7.04], [10.22, 9.58, 6.37], [6.1, 10.87, 7.64], [1.97, 0.76, 2.89], [5.47, 3.4, 10.06], [7.32, 10.18, 5.67], [3.83, 4.45, 8.07], [10.49, 9.84, 0.5], [7.87, 1.69, 6.54], [7.6, 7.83, 6.88], [10.98, 1.91, 4.52], [7.22, 7.39, 0.25], [4.13, 4.35, 5.72], [9.26, 9.96, 3.55], [1.99, 8.93, 10.94], [6.72, 9.56, 2.07], [0.78, 7.51, 4.58], [9.52, 7.47, 4.9], [4.85, 1.93, 7.04], [1.6, 6.38, 6.63], [1.42, 3.38, 6.99], [10.09, 1.2, 2.16], [1.57, 6.91, 9.35], [5.13, 6.68, 2.79], [2.36, 0.77, 6.57], [0.99, 3.24, 2.47], [6.77, 8.92, 9.12], [10.45, 6.92, 10.68], [6.09, 5.8, 5.35], [0.04, 9.22, 8.65], [2.85, 2.4, 8.89], [3.55, 5.56, 10.75], [7.04, 8.14, 4.04], [7.82, 6.27, 2.54], [2.98, 2.26, 4.78], [6.23, 2.74, 5.06], [3.26, 9.51, 3.69], [9.08, 4.77, 9.47], [6.09, 5.93, 8.96], [8.8, 10.83, 8.35], [4.01, 7.85, 9.37], [1.32, 0.37, 8.88], [7.82, 2.37, 9.21], [3.25, 6.66, 4.44], [4.6, 0.1, 5.1]], "Ti": [[7.93, 3.53, 5.76], [10.33, 2.83, 3.07], [0.0, 2.76, 6.09], [5.24, 5.32, 7.07], [7.44, 9.96, 3.71], [9.15, 1.6, 8.1], [7.66, 6.9, 5.37], [2.66, 2.64, 2.28], [3.15, 7.38, 0.02]]}}, "density": {"method": "The volume that VASP's r²SCAN+rVV10 gave after the learned potential's quench.", "known_error": "It was 4% from the measured density (root mean square) in 45 oxide glasses and dense films.", "g_per_cm3": 4.18}, "thermal_conductivity": {"method": "Calculated by the harmonic theory of Allen and Feldman, in r²SCAN+rVV10 without spin, by our plane-wave PAW DFT code. That relaxed the cell's atoms again at its volume, to 0.003 eV/Å, and found its force constants by perturbation theory, at 500 eV and Γ. They were interpolated to 4×4×4 wavevectors, with the long-ranged forces of the Born charges. A mode's diffusivity sums its couplings to the others by the heat flux, and we gave that sum's delta function a Gaussian's standard deviation of 1.2 meV, which is four spacings of the lower half of the modes. The modes have Bose–Einstein statistics, and the structure is frozen at every temperature. Anharmonicity, the long free paths of sound waves, any electrons' heat and a film's interfaces are left out.", "known_error": "It usually reads low, and it failed its check on films. For about 55 bulk oxide glasses at room temperature, it gave a median 0.8 of the measured value, and 0.65 to 1.1 for eight in ten. About a quarter of those were measured as diffusivities, which we multiplied by our own heat capacities. For 19 oxide and nitride films the median was 0.8 too, but that range was 0.5 to 1.6, and it predicted the changes between one laboratory's films no better than assuming none. In–Zn and In–Ga–Zn oxides read 0.45 to 0.75, and no oxide of Hf or Zr could be checked. Other temperatures are nearly unchecked, and the cold values can be much lower still, as Si₃N₄'s was at 100 K.", "at_300_k_w_per_m_k": 0.84, "along_x_y_and_z_at_300_k_w_per_m_k": [0.851, 0.867, 0.802], "by_temperature_w_per_m_k": {"100 K": 0.417, "150 K": 0.578, "200 K": 0.693, "250 K": 0.778, "300 K": 0.84, "400 K": 0.921, "500 K": 0.968, "600 K": 0.998}}, "dielectric_response": {"method": "Perturbation theory in r²SCAN+rVV10 by our DFT code, on a shifted 2×2×2 mesh, with the ions' part from the harmonic modes at Γ. One soft mode can dominate that part in a cell.", "known_error": "These weren't themselves checked against measurements. In 356 oxide cells both constants were a median 2% above those of a method in VASP, whose static constant erred by about 25% against measured oxides. That one was 1.6 to 1.8 times too high for five of nine films with much La or Zr, and only 0.4 to 0.6 of the four highest measured constants, those of Nb₂O₅, SrTa₂O₆, LaLuO₃ and a bismuth borate.", "electronic_dielectric_constant": 4.84, "static_dielectric_constant": 28.4, "mean_born_charges_e": {"Nb": 6.34, "O": -2.59, "Ti": 5.51}}, "run_times": ["r²SCAN+rVV10 relaxation, perturbation theory with a field and Allen–Feldman sums in our DFT code (97 atoms): 504 s on 16 vCPUs (AMD EPYC)."]}